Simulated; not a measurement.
{"formula": "Cs4NaPu3O12", "space_group": "I4/m", "property": "Bader charges", "method": {"name": "r²SCAN+U (U = 1 eV on Pu), with Bader's analysis of the density", "program": "our DFT code", "known_error": "In our tests on over 100 crystals, our DFT code's and VASP's mean charges of an element differed by 0.01 e in the median, and by about 0.3 e at most, in perchlorates, where our DFT code's match a calculation with all the electrons."}, "notes": ["Sites are numbered by element in the order of the structure's list, and are given only where an element's atoms differ by 0.05 e or more.", "A Bader charge is not an oxidation state: in a salt it's usually smaller, and in an alloy it also counts how the atoms share the space.", "Our own script averages the atoms' charges, and gives any maximum of the density on a bond between two like atoms of a non-metal or metalloid to those atoms.", "The values leave out spin–orbit coupling.", "The remaining notes are on the crystal's structure and ground state.", "With spin–orbit coupling a gap in r²SCAN+U is usually too narrow, so it needn't be nearer the real one than the gap without.", "r²SCAN+U can choose the wrong magnetic order, or give one to a crystal that really has none.", "With a U, an order of the f orbitals can distort a crystal far more than it really does."], "caution": "The crystal's structure or ground state is in some doubt; see the notes after the results.", "structure": {"cell": {"a": 8.856, "c": 8.804}, "sites": [["Cs", "8f", 0.25, 0.25, 0.25], ["Na", "2a", 0, 0, 0], ["Pu", "2b", 0, 0, 0.5], ["Pu", "4c", 0, 0.5, 0], ["O", "4d", 0, 0.5, 0.25], ["O", "4e", 0, 0, 0.2884], ["O", "8h", 0.002, 0.2931, 0], ["O", "8h", 0.2607, 0.4997, 0]], "relaxed_in": "r²SCAN+U (U = 1 eV on Pu)", "starting_structure": "a calculated one from the Alexandria database"}, "values": {"mean_charges_e": {"Cs": 0.86, "Na": 0.91, "Pu": 2.7, "O": -1.04}, "charges_of_unlike_sites_e": {"Pu1": 2.74, "Pu2": 2.68, "O1": -1.14, "O2": -0.96, "O3": -0.96, "O4": -1.1}, "mean_basin_volumes_Å3": {"Cs": 29.5, "Na": 9.7, "Pu": 13.8, "O": 14.7}}, "ground_state": {"method": "r²SCAN+U", "program": "our DFT code", "energy_above_hull_meV_per_atom": 8, "magnetic_order": "ferromagnetic"}, "notes_on_the_results": {"notes": ["The remaining notes are on the crystal's structure and ground state.", "The crystal's structure is within 0.1 Å of space group I4/mmm.", "The crystal's relaxation began in space group Im-3m with 20 atoms in the primitive cell, and didn't keep that symmetry.", "The ground state's moments on plutonium are the spins alone, without the orbital moments that spin–orbit coupling brings. The real moments on plutonium, and their order, may be quite different, or they may vanish."]}, "run_times": {"this_property": ["Our DFT code, r²SCAN+U single point with Bader charges (20 atoms, 216 k-points, spin-polarised): 57 s on 16 vCPUs (Intel Xeon)."]}}